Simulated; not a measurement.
{"formula": "Sr6Pd2Au", "space_group": "P-31m", "property": "optical response and colour of a metal", "method": {"name": "r²SCAN", "program": "dft", "known_error": "In our tests on 21 metals, its reflectance near 633 nm missed the measured one by 4 percentage points in the median, but by 19 to 28 in copper, TiN and AuAl₂, and in an earlier test by 38 in VN."}, "notes": ["The spectrum is that of independent particles, without local fields or spin–orbit coupling. The free electrons' damping isn't calculated, but taken as 0.1 eV. The transitions between bands are smeared by 0.1 eV, and their lifetimes, which would smooth peaks and dips, are left out.", "A reflectance is a flat surface's at normal incidence, and the colour is that of its mirror reflection in daylight. They and ε are means over polarisations. The film is free-standing and has that mean ε, and the sunlight is AM1.5G. The sphere is far smaller than the wavelength, and a value for a range is a mean over photon energy.", "The lowest plasmon is taken as the first energy at which ε₁ rises through zero with an ε₂ under 2, or under 5 if that zero is sharp. The strongest peak of energy loss can lie far higher. Over 8 eV ε₁ often grazes zero, so the plasmon can be many eV wide, and another zero could have counted. Its energy hasn't been tested against measurement."], "structure": {"cell": {"a": 7.541, "c": 7.219}, "sites": [["Sr", "6k", 0.3369, 0, 0.2401], ["Pd", "2c", "1/3", "2/3", 0], ["Au", "1b", 0, 0, 0.5]], "relaxed_in": "r²SCAN", "starting_structure": "a calculated one from the Alexandria database"}, "values": {"unscreened_plasma_energy_of_free_electrons_eV": 2.12, "least_unscreened_plasma_energy_over_polarisations_eV": 1.88, "polarisation_of_plasmon_and_onset": "across c", "lowest_plasmon_eV": 9.27, "interband_onset_eV": null, "reflectance_percent": {"450 nm": 45, "550 nm": 66, "633 nm": 65, "650 nm": 66}, "permittivity_at_633_nm": {"ε1": -8.5, "ε2": 9.4}, "interband_ε2": {"0.5 eV": 48, "0.75 eV": 39, "1 eV": 30, "1.25 eV": 22, "1.5 eV": 19, "2 eV": 8.8, "3 eV": 3.2, "5 eV": 2.0}, "plasmonic_quality_−ε1/ε2_at_633_nm": 0.91, "colour_CIELAB": {"L*": 84, "a*": -7, "b*": 16, "C*": 18}, "sunlight_absorbed_by_an_opaque_piece_percent": 40, "daylight_through_a_10_nm_film_percent": 51, "width_of_hyperbolic_range_eV": 0.0, "absorption_of_a_small_sphere_in_water_um2_per_um3": {"400 to 700 nm": 52, "700 to 1350 nm": 6.9}, "mean_interband_ε2_from_800_to_2500_nm": 31}, "ground_state": {"method": "r²SCAN", "program": "dft", "energy_above_hull_meV_per_atom": 24, "magnetic_order": "none"}, "notes_on_the_results": {"notes": ["The free electrons' plasma energy is 2.12 eV (2.2 across c and 1.9 along c). The plasmon is given for light polarised across c, where the crystal conducts best. That polarisation's ε₁ first rises through zero at 0.35 eV, but with an ε₂ of 51 that is too damped to count as a plasmon. The lowest zero that is sharp, or has little loss, is the plasmon at 9.27 eV. By axis, the lowest plasmons are: none under 8 eV (a zero at 0.35 eV is too damped) across c and 7.06 eV (a zero at 0.23 eV is too damped) along c.", "Up to 8 eV, the mean ε₂ of the transitions between bands has a local peak of 49 at 0.6 eV. For light polarised across c, the ε₂ of the transitions between bands is already over 1 at 0.3 eV, the lowest energy that is looked at, so no onset is given. A clear window, in which it stays under 1 just above the plasmon, is looked for only where the plasmon lies under 5 eV.", "Between 0.5 and 5 eV, a small sphere of it in water absorbs with its most prominent peak at 2.63 eV, where its cross-section for each volume is 92 μm² per μm³ and ε is −3.3 + 2.9i for the polarisation that absorbs most. The sphere's plasmon needs ε₁ near −3.5 and a small ε₂.", "From 6.56 eV to 7.05 eV, ε₁ is negative for one polarisation and positive for another, and that is the widest of several such stretches. But to count as hyperbolic it has to be larger in size than ε₂ in both, and no such range is 0.05 eV wide. Within that stretch it comes nearest at 6.88 eV, where ε is 0.19 + 1.6i across c and −0.22 + 1.8i along c."]}, "run_times": {"this_property": ["r²SCAN single point with independent-particle optics (9 atoms, 6×6×6 k-mesh, 191 bands, k·p interpolation between the k-points): 2.4 min on 4 vCPUs (AMD EPYC)."]}}